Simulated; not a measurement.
{"formula": "GaTeI7", "space_group": "Pc", "property": "Bader charges", "method": {"name": "r²SCAN+rVV10, with Bader's analysis of the density", "program": "our DFT code", "known_error": "In our tests on over 100 crystals, our DFT code's and VASP's mean charges of an element differed by 0.01 e in the median, and by about 0.3 e at most, in perchlorates, where our DFT code's match a calculation with all the electrons."}, "notes": ["Sites are numbered by element in the order of the structure's list, and are given only where an element's atoms differ by 0.05 e or more.", "A Bader charge is not an oxidation state: in a salt it's usually smaller, and in an alloy it also counts how the atoms share the space.", "Our own script averages the atoms' charges, and gives any maximum of the density on a bond between two like atoms of a non-metal or metalloid to those atoms.", "The values leave out spin–orbit coupling.", "The remaining notes are on the crystal's structure and ground state.", "With spin–orbit coupling a gap in r²SCAN+rVV10 is usually too narrow, so it needn't be nearer the real one than the gap without."], "caution": "The crystal's structure or ground state is in some doubt; see the notes after the results.", "structure": {"cell": {"a": 7.197, "b": 7.12, "c": 16.123, "beta": 102.52}, "sites": [["Ga", "2a", 0, 0.0148, 0], ["Te", "2a", 0.2767, 0.4211, 0.1536], ["I", "2a", 0.1404, 0.363, 0.7675], ["I", "2a", 0.3381, 0.1286, 0.9986], ["I", "2a", 0.4902, 0.1767, 0.2694], ["I", "2a", 0.572, 0.3595, 0.6276], ["I", "2a", 0.7713, 0.1725, 0.8748], ["I", "2a", 0.9076, 0.1272, 0.1377], ["I", "2a", 0.9722, 0.3402, 0.4826]], "relaxed_in": "r²SCAN+rVV10", "starting_structure": "a calculated one from the Materials Project"}, "values": {"mean_charges_e": {"Ga": 1.04, "Te": 0.8, "I": -0.26}, "charges_of_unlike_sites_e": {"I1": -0.15, "I2": -0.35, "I3": -0.11, "I4": -0.16, "I5": -0.35, "I6": -0.35, "I7": -0.37}, "mean_basin_volumes_Å3": {"Ga": 15.3, "Te": 26.0, "I": 49.1}}, "ground_state": {"method": "r²SCAN+rVV10", "program": "our DFT code", "energy_above_hull_meV_per_atom": 4, "magnetic_order": "none"}, "notes_on_the_results": {"notes": ["The basins leave out 4% of the cell, where the density is under 0.001 electrons per bohr³.", "The remaining notes are on the crystal's structure and ground state.", "The ground state's band edges weren't searched for again with spin–orbit coupling, so its gap with that may be too wide.", "In our tests on crystals of molecules, so narrow a gap in r²SCAN+rVV10 was typically 25 to 40% narrower than HSE06's, which may itself be too narrow."]}, "run_times": {"this_property": ["Our DFT code, r²SCAN+rVV10 single point with Bader charges (18 atoms, 60 k-points): 54 s on 16 vCPUs (AMD EPYC)."]}}